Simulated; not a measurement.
{"formula": "Zn4SeS3", "space_group": "P-43m", "property": "a dopant's or impurity's charge states, levels and formation energy", "of": {"defect": "Ce on Zn's site"}, "series": ["Guests on Zn's site in Zn4SeS3 (P-43m)", "Ce on Zn's site in different crystals"], "results": {"r²SCAN": {"method": {"name": "r²SCAN supercell at one k-point, searched from several starting structures in PBEsol, corrected for its size, and set against HSE06's band edges, with the energies of the states that are stable or nearly so from a larger supercell of 96 atoms", "program": "VASP 6.6.1 for the supercells and the alignment of the band edges, and our DFT code for the host's permittivities, gap in HSE06 and competing phases, with our own scripts for the search, the relaxations and the size correction", "known_error": "Levels of a 4f shell weren't checked against measurement. In r²SCAN, Eu's lay 1.1 and 2.9 eV nearer the valence band, in two crystals, than an empirical model of spectra puts them. Formation energies were checked only for 8 interstitial 3d metals in Si, and were 0.43 eV (16%) from measured ones on average, and mostly too low.", "formation_energies": "They are VASP's, all lowered by 0.07 eV, which is our DFT code's difference from it on single points at a charge of +1, each with its own elements. That is because VASP's PAW files here are lighter."}, "values": {"host_band_gap_in_HSE06_eV": 3.03, "stable_charges": [2, 1, 0], "transition_levels": [{"charges": "+2/+1", "above_valence_band_eV": 0.11, "below_conduction_band_eV": 2.92}, {"charges": "+1/0", "above_valence_band_eV": 2.8, "below_conduction_band_eV": 0.23}], "formation_energy_with_fermi_level_at_valence_band_top_eV": {"+2": 0.01, "+1": 0.12, "0": 2.92, "-1": 6.05}, "formation_energy_with_fermi_level_in_mid_gap_eV": 1.64, "growth_for_these_energies": {"favours_the_defect": "most", "chemical_potentials_from_elements_at_0_K_eV": {"Ce": -3.15, "Zn": -0.01}, "in_equilibrium_with": ["the phases into which the crystal would decompose, in its place", "solid CeZn₁₃ (structure by analogy)", "solid ZnS from the Materials Project", "solid Ce₂S₃ from the Materials Project"]}, "unpaired_electrons": {"+2": 0, "+1": 1, "0": 2}, "capture_of_a_carrier": {"charge_before": 0, "captures": "hole", "zero_phonon_line_eV": 2.8, "relaxation_energy_eV": 0.38, "mean_phonon_energy_meV": 29, "huang_rhys_factor": 13.2, "classical_barrier_to_nonradiative_capture_eV": 3.85, "emission_peak_if_radiative_eV": 2.42, "emission_width_at_300_K_eV": 0.35}}, "bader_charges": {"method": "Bader's partition of r²SCAN's density in our DFT code, on VASP's structures and spins, in units of e. They are usually much smaller than formal charges.", "by_the_cell's_charge": {"+2": {"guest": 1.97, "atom_that_it_replaces": 0.93, "nearest_neighbours": [{"element": "Se", "count": 1, "mean_charge": -0.86, "in_the_perfect_crystal": -0.84}, {"element": "S", "count": 3, "mean_charge": -0.97, "in_the_perfect_crystal": -0.97}]}, "+1": {"guest": 1.86, "atom_that_it_replaces": 0.93, "nearest_neighbours": [{"element": "Se", "count": 1, "mean_charge": -0.93, "in_the_perfect_crystal": -0.84}, {"element": "S", "count": 3, "mean_charge": -1.05, "in_the_perfect_crystal": -0.97}]}, "0": {"guest": 1.59, "atom_that_it_replaces": 0.93, "nearest_neighbours": [{"element": "Se", "count": 1, "mean_charge": -0.96, "in_the_perfect_crystal": -0.84}, {"element": "S", "count": 3, "mean_charge": -1.07, "in_the_perfect_crystal": -0.97}]}}}, "second_code": {"method": "Our DFT code repeated the stable states in r²SCAN as single points on VASP's structures and spins, with its own PAW files and its own energies of the elements. It then searched each for a lower electronic state, with the spin free and the atoms held. The structures, the band edges, any change in a larger supercell and any hydrogen-like estimate are taken from the first calculation, so those aren't checked.", "levels_above_valence_band": {"(+2/+1)": {"VASP_eV": 0.11, "dft_eV": 0.03, "difference_as_percent_of_the_gap": -2.6}, "(+1/0)": {"VASP_eV": 2.8, "dft_eV": 2.82, "difference_as_percent_of_the_gap": 0.8}}, "formation_energy_from_the_elements_in_mid_gap": {"VASP_eV": -1.45, "dft_eV": -1.51, "difference_as_percent": -4.6}, "search_by_charge": {"+2": "It found no state more than 0.05 eV lower.", "+1": "It found no state more than 0.05 eV lower.", "0": "It found no state more than 0.05 eV lower."}}, "g0w0": {"method": "Our DFT code ran G₀W₀ from r²SCAN, without spin–orbit coupling, on the host's own cell, with a k-mesh of 3×3×3, and on the defect's closed shells, with the supercell's 48 sites and one k-point. A closed shell's quasiparticle gives the level with the atoms held, and our own code corrects that for the cell's size, taking its charge as a point. VASP's energy of the relaxation that follows is added where an electron leaves, and subtracted where one arrives. A level that takes several electrons at once is the mean of its steps. These levels weren't converged in the cell's size or checked against measurements, and a d or f level can depend strongly on the functional from which G₀W₀ starts.", "host's_gap_eV": 3.4, "levels": {"(+2/+1)": {"r²SCAN's_level_as_percent_of_HSE06's_gap": 4, "doubt": "Our DFT code warned of this quasiparticle, or it mixes several of r²SCAN's orbitals.", "G₀W₀'s_level_above_its_valence_band_eV": 0.29, "as_percent_of_its_gap": 9, "steps": [{"from_charge": 2, "to_charge": 1, "G₀W₀'s_level_with_the_atoms_held_eV": 0.5, "r²SCAN's_relaxation_energy_eV": 0.24, "change_in_a_larger_supercell_eV": 0.03}]}}}}, "HSE06": {"method": {"name": "HSE06 supercell at one k-point, with the atoms relaxed from where r²SCAN left them after a search in PBEsol, and also from where the other hybrid did, and corrected for its size, with r²SCAN's changes of energy in a larger supercell of 96 atoms", "program": "Our DFT code, after the semilocal runs in VASP 6.6.1, with our own scripts for the search, the relaxations and the size correction", "known_error": "Levels of a 4f shell weren't checked against measurement. In r²SCAN, Eu's lay 1.1 and 2.9 eV nearer the valence band, in two crystals, than an empirical model of spectra puts them."}, "values": {"host_band_gap_eV": 3.03, "stable_charges": [1, 0], "further_charges_may_be_stable": true, "transition_levels": [{"charges": "+1/0", "above_valence_band_eV": null, "below_conduction_band_eV": null}]}}, "DD-RSH-CAM": {"method": {"name": "DD-RSH-CAM supercell at one k-point, with the atoms relaxed from where r²SCAN left them after a search in PBEsol, and corrected for its size, with r²SCAN's changes of energy in a larger supercell of 96 atoms", "program": "Our DFT code, after the semilocal runs in VASP 6.6.1, with our own scripts for the search, the relaxations and the size correction", "known_error": "Levels of a 4f shell weren't checked against measurement. In r²SCAN, Eu's lay 1.1 and 2.9 eV nearer the valence band, in two crystals, than an empirical model of spectra puts them."}, "values": {"host_band_gap_eV": 3.71, "stable_charges": [1, 0, -1], "transition_levels": [{"charges": "+1/0", "above_valence_band_eV": 3.56, "below_conduction_band_eV": 0.15}, {"charges": "0/-1", "above_valence_band_eV": 3.58, "below_conduction_band_eV": 0.13}]}}}, "agreement": "The functionals r²SCAN, HSE06 and DD-RSH-CAM agree that this defect can turn positive (a donor level), but not on whether it can also turn negative (an acceptor level): in r²SCAN it is stable at a charge of +2, +1 and 0; in HSE06 at +1 and 0; in DD-RSH-CAM at +1, 0 and −1. A level counts here however deep it is, and needn't dope the crystal. Further charges may be stable in HSE06. The one level that can be compared is (+1/0): r²SCAN and DD-RSH-CAM put it 92% and 96% of the way up their gaps, and differ by 4% of the gap. Levels that aren't settled in HSE06 are left out of this comparison, and may differ more. These results aren't independent: the hybrids start from r²SCAN's structures and spins, or from each other's, and try no other charge, and r²SCAN takes HSE06's band edges.", "formation_energy_from_the_elements_in_mid_gap": {"about": "The guest comes from its element at 0 K, and any atom that it replaces returns to its own, so no compound limits their chemical potentials. The Fermi level is in the middle of HSE06's gap, and each method has its own lowest charge there. The elements have r²SCAN's structures and magnetic orders in each method, but for weak moments and moves worth under 0.05 eV, and any change that r²SCAN found in a larger supercell is added in each. Unless it's noted otherwise, the r²SCAN and rev-vdW-DF2 values are VASP's, shifted by our DFT code's difference from it on single points in r²SCAN. The HSE06 value comes from the same code and supercells as its levels, with no dispersion forces. The rev-vdW-DF2 value comes from single points in VASP on r²SCAN's structures and spins, at each charge within 0.5 eV of the lowest in r²SCAN. HSE06's and rev-vdW-DF2's formation energies haven't been checked against measurements.", "r²SCAN": {"program": "VASP, shifted towards our DFT code", "charge": 1, "energy_eV": -1.51}, "HSE06": {"no_value": "It isn't settled in this method."}, "rev-vdW-DF2": {"program": "VASP, shifted towards our DFT code", "charge": 1, "energy_eV": -0.81}, "agreement": {"on_the_sign": "they agree", "spread_eV": 0.7, "spread_as_percent_of_the_mean_size": 60}}, "explaining_quantities": {"about": "These are for the first supercell, and the charges that came out stable, except those whose energy is only an estimate. Each functional relaxes from the last one's structure, and stops once it's predicted to gain under 8 meV more (16 in r²SCAN, after its first step), so distances may be a few hundredths of an Å off its own minimum, or still the last one's. One k-point can split bonds that should be equal, by as much as 6% for a soft centre in a narrow gap, and so a splitting of that size doesn't show a real distortion. A guest's move off its site may be false too. Orbitals are Kohn–Sham ones at the supercell's one k-point, which misses the band edges, and count from that functional's own valence-band top with no correction for the cell's charge, so they aren't transition levels. The nearest atoms needn't all be bonded.", "host_band_edges_on_r²SCAN's_structure_with_the_mean_potentials_aligned": {"r²SCAN": {"valence_band_top_eV": 0.0, "conduction_band_bottom_eV": 2.4}, "HSE06": {"valence_band_top_eV": -0.42, "conduction_band_bottom_eV": 2.62}}, "host_static_permittivity_in_r²SCAN_principal_values": [8.8, 8.8, 8.8], "r²SCAN": {"moments_and_shares": "within VASP's atomic spheres", "nearest_atoms_of_the_replaced_atom_Å": {"S": [2.34, 2.34, 2.34], "Se": [2.42]}, "by_charge": {"+2": {"nearest_atoms_Å": {"S": [2.61, 2.61, 2.61], "Se": [2.83]}, "guest_off_its_site_Å": 0.56, "largest_move_of_a_host_atom_Å": 0.4, "the_cell's_moment_μB": 0, "highest_filled_orbital": {"eV": -0.57, "percent_on_the_guest": 2}, "lowest_empty_orbital": {"eV": 0.09, "percent_on_the_guest": 98}}, "+1": {"no_atom_moved_in_this_functional": true, "nearest_atoms_Å": {"S": [2.68, 2.68, 2.69], "Se": [2.8]}, "guest_off_its_site_Å": 0.25, "largest_move_of_a_host_atom_Å": 0.42, "the_cell's_moment_μB": 1, "moment_on_the_guest_μB": 0.95, "highest_filled_orbital": {"eV": 0.76, "percent_on_the_guest": 97}, "lowest_empty_orbital": {"eV": 1.7, "percent_on_the_guest": 100}}, "0": {"nearest_atoms_Å": {"S": [2.7, 2.72, 2.72], "Se": [2.87]}, "guest_off_its_site_Å": 0.28, "largest_move_of_a_host_atom_Å": 0.48, "the_cell's_moment_μB": 2, "moment_on_the_guest_μB": 1.31, "highest_filled_orbital": {"eV": 2.62, "percent_on_the_guest": 63}, "lowest_empty_orbital": {"eV": 3.42, "percent_on_the_guest": 84}}}}, "HSE06": {"moments_and_shares": "Hirshfeld's and Voronoi's, in our DFT code", "nearest_atoms_of_the_replaced_atom_Å": {"S": [2.34, 2.34, 2.34], "Se": [2.42]}, "by_charge": {"+1": {"is_settled": false, "nearest_atoms_Å": {"S": [2.67, 2.67, 2.68], "Se": [2.81]}, "guest_off_its_site_Å": 0.24, "largest_move_of_a_host_atom_Å": 0.41, "the_cell's_moment_μB": 1, "moment_on_the_guest_μB": 1.01, "highest_filled_orbital": {"eV": -0.5, "percent_on_the_guest": 20}, "lowest_empty_orbital": {"eV": 3.72, "percent_on_the_guest": 53}}}}, "DD-RSH-CAM": {"moments_and_shares": "Hirshfeld's and Voronoi's, in our DFT code", "nearest_atoms_of_the_replaced_atom_Å": {"S": [2.34, 2.34, 2.34], "Se": [2.42]}, "by_charge": {"+1": {"nearest_atoms_Å": {"S": [2.67, 2.67, 2.67], "Se": [2.81]}, "guest_off_its_site_Å": 0.25, "largest_move_of_a_host_atom_Å": 0.42, "the_cell's_moment_μB": 1, "moment_on_the_guest_μB": 1.01, "highest_filled_orbital": {"eV": -0.49, "percent_on_the_guest": 1}, "lowest_empty_orbital": {"eV": 4.49, "percent_on_the_guest": 46}}, "0": {"nearest_atoms_Å": {"S": [2.66, 2.67, 2.7], "Se": [2.87]}, "guest_off_its_site_Å": 0.31, "largest_move_of_a_host_atom_Å": 0.45, "the_cell's_moment_μB": 2, "moment_on_the_guest_μB": 1.31, "highest_filled_orbital": {"eV": 2.91, "percent_on_the_guest": 24}, "lowest_empty_orbital": {"eV": 4.61, "percent_on_the_guest": 42}}, "-1": {"nearest_atoms_Å": {"S": [2.67, 2.68, 2.7], "Se": [2.87], "Zn": [3.13, 3.15]}, "guest_off_its_site_Å": 0.19, "largest_move_of_a_host_atom_Å": 0.69, "the_cell's_moment_μB": 1, "moment_on_the_guest_μB": 1.01, "highest_filled_orbital": {"eV": 2.18, "percent_on_the_guest": 11}, "lowest_empty_orbital": {"eV": 4.65, "percent_on_the_guest": 38}}}}}, "structure": {"host": {"relaxed_in": "r²SCAN", "relaxed_by": "our DFT code", "cell": {"a": 5.459}, "sites": [["Zn", "4e", 0.2564, 0.2564, 0.2564], ["Se", "1a", 0, 0, 0], ["S", "3c", 0, 0.5, 0.5]], "starting_structure": "an ordered model of a disordered alloy, made by putting other elements into a structure from the Materials Project or the Crystallography Open Database and relaxing it with the learned potential PET-OMat"}, "defect_in_r²SCAN": {"supercell_vectors_Å": [[-5.459, -5.459, 5.459], [-5.459, 5.459, 5.459], [-5.459, 0.0, -10.918]], "the_16_nearest_atoms_from_the_guest_by_charge_Å": {"+2": [["S", 1.18, 1.23, -1.98], ["S", 1.19, -1.99, 1.2], ["S", -1.99, 1.21, 1.19], ["Se", -1.64, -1.62, -1.63], ["Zn", 2.45, -0.35, 2.45], ["Zn", 2.45, 2.46, -0.35], ["Zn", -0.37, 2.45, 2.47], ["S", 0.97, 3.68, 0.99], ["S", 0.98, 0.99, 3.69], ["S", 3.67, 1.01, 1.01], ["Zn", 2.38, -0.36, -3.25], ["Zn", -3.27, -0.36, 2.4], ["Zn", -0.36, -3.27, 2.43], ["Zn", 2.42, -3.28, -0.35], ["Zn", -0.42, 2.42, -3.27], ["Zn", -3.28, 2.42, -0.39]], "+1": [["S", 1.39, -1.79, 1.43], ["S", 1.36, 1.46, -1.79], ["S", -1.8, 1.43, 1.39], ["Se", -1.65, -1.59, -1.62], ["Zn", 2.59, -0.13, 2.63], ["Zn", 2.58, 2.64, -0.14], ["Zn", -0.18, 2.63, 2.62], ["Zn", 2.56, -0.13, -3.02], ["Zn", 2.58, -3.04, -0.14], ["Zn", -3.06, -0.13, 2.58], ["Zn", -0.17, -3.05, 2.63], ["Zn", -0.21, 2.64, -3.05], ["Zn", -3.08, 2.63, -0.17], ["Zn", -0.16, -2.96, -2.97], ["Zn", -3.01, -2.95, -0.13], ["S", 3.86, 1.22, 1.21]], "0": [["S", 1.37, -1.86, 1.4], ["S", 1.37, 1.44, -1.85], ["S", -1.88, 1.42, 1.36], ["Se", -1.7, -1.61, -1.67], ["Zn", 2.44, -0.05, 2.48], ["Zn", -0.14, 2.54, 2.5], ["Zn", 2.51, 2.56, -0.12], ["Zn", 2.54, -0.17, -3.05], ["Zn", 2.56, -3.04, -0.19], ["Zn", -3.07, -0.16, 2.55], ["Zn", -0.21, -3.06, 2.6], ["Zn", -0.21, 2.62, -3.07], ["Zn", -3.11, 2.62, -0.21], ["Zn", -0.2, -2.95, -2.99], ["Zn", -3.01, -2.95, -0.16], ["S", 3.92, 1.23, 1.18]]}}}, "notes": {"on all the methods": ["Charges from +2 to −4 were calculated, in a supercell of 48 atoms whose images lie 9.5 Å apart. There, at one mean-value k-point, away from Γ, VASP relaxed 73 defect structures with PBEsol, and then, with r²SCAN, the best at each charge that the defect held. A relaxation stops, often at its first step in the second functional, once it is predicted to gain under 4 meV more in the first or 8 meV in the second (16 after its first step), and that gain is counted. One that runs out of steps may have up to 50 meV left. The size correction (after Kumagai and Oba) uses a static permittivity of 8.8. Of the structures in PBEsol, 24 began from random distortions, at charges of +2, +1, 0 and −1. Where PBEsol left other forms near the best there, the lowest few were relaxed in r²SCAN too. Last, twelve in PBEsol began from the best structure of a nearby charge. That stage found no clearly lower state that is counted.", "Only the nearest neighbours are listed, so longer bonds may be left out.", "Every value leaves out spin–orbit coupling, which in r²SCAN narrows the host's gap by 0.05 eV (2%).", "The host was relaxed with its symmetry kept. On a coarser k-mesh that both codes took, VASP's gap with the supercell's PAW files differs from our DFT code's in HSE06 by −0.020 eV (−0.7%), and in DD-RSH-CAM by −0.018 eV (−0.5%).", "DD-RSH-CAM's share of exact exchange comes from the electronic permittivity in r²SCAN, and wasn't made self-consistent. Fitted to the screening in the random-phase approximation on r²SCAN's bands, its inverse range is 1.28 Å⁻¹.", "The search can still miss a lower structure. In 91 settled defects of a random sample, twelve further random starting structures at each charge that they held lowered the least energy at some Fermi level by over 0.1 eV in 11, in r²SCAN's first supercell. The median of those falls was 0.4 eV (17% of the gap), and the largest 1.9 eV. Counting unstable charges too, 27 of 424 states fell by over 0.1 eV. This record's values include no such further random structures.", "To scale any error here, 0.1 eV is 3.3% of this crystal's gap in HSE06. The tests and other runs of ours that the methods' notes cite mostly used earlier builds of the programs."], "on r²SCAN": ["Aligned by the mean electrostatic potential, HSE06's valence-band top lies 0.42 eV below r²SCAN's, and its conduction-band bottom 0.22 eV above r²SCAN's, whose gap is 2.40 eV with the supercell's settings. Unless it is said below, a deep level stays put while those edges move, so its depth changes by that edge's shift.", "With r²SCAN, VASP also relaxed the states that are stable or nearly so in a larger supercell, of 96 atoms whose images lie 13.4 Å apart, and corrected them likewise. That changed their energies by −0.05 eV at +2, −0.02 eV at +1, −0.07 eV at 0 and +0.03 eV at −1. The results include those changes, while the structures and the relaxation that follows a capture are the first cell's. Any other charge takes the change of the nearest one that was repeated. Counting from the valence-band top, the first cell alone gave (+2/+1) at 0.08 eV; (+1/0) at 2.85 eV; (0/−1) at 3.03 eV.", "No negative state was found to be stable in the gap (though the crossing (0/−1) lies only 0.10 eV inside the conduction band).", "At a charge of +2, it has 3 S at 2.61 Å and 1 Se at 2.83 Å, where Zn had 3 S at 2.34 Å and 1 Se at 2.42 Å, and lies 0.6 Å off the site. At a charge of +1, with one unpaired electron and 96% of the atoms' spin on one Ce, it has 3 S at 2.68 Å and 1 Se at 2.80 Å, where Zn had 3 S at 2.34 Å and 1 Se at 2.42 Å. At a charge of 0, with two unpaired electrons and 86% of the atoms' spin on one Ce, it has 3 S at 2.71 Å and 1 Se at 2.87 Å, where Zn had 3 S at 2.34 Å and 1 Se at 2.42 Å, and lies 0.3 Å off the site.", "These energies put the crystal 8 meV per atom above its competing phases of other formulas, which is within the functional's error, so it is taken as level with them, which narrows the chemical potentials' range or fixes them.", "At a charge of 0 the defect can capture a hole from the valence-band top, which frees 2.80 eV. The atoms then move, by 2.8 amu^½ Å in mass-weighted distance, and give 0.38 eV to phonons, so the emission peaks at 2.42 eV. Of that relaxation, 0.11 eV is the correction for the cell's size, mostly for the ions' polarisation beyond it. The motion and its forces are only those within the cell. By the forces that set off that motion, the phonons' mean energy is 29 meV, and so the Huang–Rhys factor is 13. That makes the band 0.25 eV wide at half its height in the cold, and 0.35 eV at 300 K. The two states' parabolas cross 3.8 eV up, which is the classical barrier to capture without light. Any error in HSE06's gap passes into these energies. Stiff modes rule the phonons' mean energy, so the Huang–Rhys factor is a lower bound. This isn't the light of a transition within Ce's own d or f shells, which wasn't calculated. In our tests of an earlier version of this method in GaN, emission peaks were 0.15 to 0.9 eV too low, or 4 to 26% of its gap.", "Where Ce has a partly filled d or f shell, its levels are less sure, since r²SCAN misplaces such a shell. Spin–orbit coupling is left out, though it is strong in the f shell of Ce. That near the valence-band top, and at so high a charge, (+2/+1) may not lie in the gap at all, given the error of the correction for the cell's size.", "With the Fermi level at the valence-band top, the formation energy is 10.04 eV at a charge of −2, 13.74 eV at −3 and 18.19 eV at −4. By these runs those charges are never stable, and in a larger cell the defect may not keep them.", "The level (+2/+1) lies inside r²SCAN's own valence band, and would leave the gap if it moved with that edge to HSE06's. HSE06 often makes so wide a gap too narrow, by a few tenths of an eV or, in the widest, by over 2 eV, so levels may lie further from one edge or both than is given, and one just inside the true gap may be missed. The edges' error also passes into the formation energies of charged states, and of those with a shallow or localised carrier.", "The chemical potentials rest on energies at 0 K in r²SCAN, by our DFT code, of the elements, the host and any competing phases, each relaxed within its symmetry and searched for lower magnetic states in small cells. Those phases were picked from lists of known and predicted crystals by earlier calculations and learned potentials' estimates, so one may have been missed. Unmeasured cells that seem to be only the host with a little of the guest weren't counted.", "The potentials depend on a compound of which our lists have no measured structure. If it isn't really so stable, the defect would usually cost less."], "on HSE06": ["Our DFT code then relaxed the perfect cell and eight of the defect's structures in HSE06, on the same lattice. The perfect cell's atoms hardly moved. The valence-band top and the gap of 3.03 eV are HSE06's by our DFT code for the crystal's own cell, whose atoms were relaxed likewise, but on a k-mesh and with its symmetry kept. That hardly changed the gap.", "At each structure's end our DFT code searched for a lower electronic state, with the net spin free. The atoms were held in that search, so it can miss a state that is lower only once they have moved. For the states that count it found none more than 0.03 eV lower.", "At a charge of +2 the defect was also relaxed from the structure and spin that it has in DD-RSH-CAM, which gave no clearly lower state that it holds tightly.", "With r²SCAN, VASP also relaxed the states that are stable or nearly so in a larger supercell, of 96 atoms whose images lie 13.4 Å apart, and corrected them likewise. That changed their energies by −0.05 eV at +2, −0.02 eV at +1, −0.07 eV at 0 and +0.03 eV at −1. HSE06 wasn't run in that cell, and its energies at those charges are given the same changes. Any other charge takes the change of the nearest one that was repeated.", "As the Fermi level rises through the gap, the defect's charge goes from +1 to 0. (+1/0) isn't settled: at a charge of 0, a further electron may well be held like the one before it, but this method can't show by how much. It isn't known whether the defect can turn negative.", "Counting from the valence-band top, the study from r²SCAN's energies, in the same gap, has (+2/+1) at 0.11 eV; (+1/0) at 2.80 eV.", "At a charge of +1, with one unpaired electron and 99% of the atoms' spin on one Ce, it has 3 S at 2.67 Å and 1 Se at 2.81 Å, where Zn had 3 S at 2.34 Å and 1 Se at 2.42 Å.", "The defect's own relaxation in HSE06 gained 0.09 eV at +2, 0.00 eV at +1, 0.03 eV at 0, 0.02 eV at −1, 0.03 eV at −2, 0.02 eV at −3 and 0.05 eV at −4.", "Where Ce has a partly filled d or f shell, its levels are less sure, since its starting structures and spins come from semilocal functionals, and a hybrid too can misplace such a shell. Spin–orbit coupling is left out, though it is strong in the f shell of Ce.", "These further numbers aren't settled. By HSE06's own states, at +2, +1, 0, −1, −2, −3 and −4, (+1/0) lies 0.06 eV inside the conduction band.", "HSE06 often makes so wide a gap too narrow, by a few tenths of an eV or, in the widest, by over 2 eV, so levels may lie further from one edge or both than is given, and one just inside the true gap may be missed."], "on DD-RSH-CAM": ["Our DFT code then relaxed the perfect cell and seven of the defect's structures in DD-RSH-CAM, on the same lattice. The perfect cell's atoms hardly moved. The valence-band top and the gap of 3.71 eV are DD-RSH-CAM's by our DFT code for the crystal's own cell, whose atoms were relaxed likewise, but on a k-mesh and with its symmetry kept. That widened the gap by 0.01 eV. DD-RSH-CAM's share of exact exchange falls from 100% at short range to 18% at long range, which is the inverse of the crystal's electronic permittivity, and is half way between at 0.4 Å.", "At each structure's end our DFT code searched for a lower electronic state, with the net spin free. The atoms were held in that search, so it can miss a state that is lower only once they have moved. For the states that count it found none more than 0.03 eV lower.", "With r²SCAN, VASP also relaxed the states that are stable or nearly so in a larger supercell, of 96 atoms whose images lie 13.4 Å apart, and corrected them likewise. That changed their energies by −0.05 eV at +2, −0.02 eV at +1, −0.07 eV at 0 and +0.03 eV at −1. DD-RSH-CAM wasn't run in that cell, and its energies at those charges are given the same changes. Any other charge takes the change of the nearest one that was repeated.", "As the Fermi level rises through the gap, the defect's charge goes from +1 to 0, then −1. (+1/0) lies 3.56 eV above the valence-band top and 0.15 eV below the conduction-band bottom. (0/−1) lies 3.58 eV above the valence-band top and 0.13 eV below the conduction-band bottom.", "Counting from the valence-band top, the study from r²SCAN's energies, in HSE06's gap of 3.0 eV, has (+2/+1) at 0.11 eV; (+1/0) at 2.80 eV. That puts (+2/+1) 2.92 eV and (+1/0) 0.24 eV below HSE06's conduction-band bottom.", "At a charge of +1, with one unpaired electron and 99% of the atoms' spin on one Ce, it has 3 S at 2.67 Å and 1 Se at 2.81 Å, where Zn had 3 S at 2.34 Å and 1 Se at 2.42 Å. At a charge of 0, with two unpaired electrons and 65% of the atoms' spin on one Ce, it has 3 S at 2.66 to 2.70 Å and 1 Se at 2.87 Å, where Zn had 3 S at 2.34 Å and 1 Se at 2.42 Å, and lies 0.3 Å off the site. At a charge of −1, with one unpaired electron and 99% of the atoms' spin on one Ce, it has 3 S at 2.67 to 2.70 Å, 1 Se at 2.87 Å and 2 Zn at 3.14 Å, where Zn had 3 S at 2.34 Å and 1 Se at 2.42 Å.", "The defect's own relaxation in DD-RSH-CAM gained 0.22 eV at +2, 0.01 eV at +1, 0.07 eV at 0, 0.06 eV at −1, 0.07 eV at −2, 0.12 eV at −3 and 0.16 eV at −4.", "Where Ce has a partly filled d or f shell, its levels are less sure, since its starting structures and spins come from semilocal functionals, and a hybrid too can misplace such a shell. Spin–orbit coupling is left out, though it is strong in the f shell of Ce.", "The charge 0 is stable by only 0.01 eV, which is within this method's error, so it may not be stable at all."]}, "run_times": ["HSE06 single point, with a search for lower states, in our DFT code (48 atoms): 111 s on 8 vCPUs (AMD EPYC).", "HSE06 relaxation, with a search for lower states, in our DFT code, 9 runs (48 atoms): 55 to 1,107 s each on 8 vCPUs (AMD EPYC).", "HSE06 band edges of the host in our DFT code (8 atoms): 5 s on 16 vCPUs (AMD EPYC).", "HSE06 relaxation of the host's own cell in our DFT code (8 atoms): 12 s on 8 vCPUs (AMD EPYC).", "HSE06 band edges of the host in our DFT code (8 atoms): 9 s on 8 vCPUs (AMD EPYC).", "DD-RSH-CAM single point, with a search for lower states, in our DFT code (48 atoms): 128 s on 8 vCPUs (AMD EPYC).", "DD-RSH-CAM relaxation, with a search for lower states, in our DFT code, 8 runs (48 atoms): 63 to 2,530 s each on 8 vCPUs (AMD EPYC).", "DD-RSH-CAM band edges of the host in our DFT code (8 atoms): 8 s on 16 vCPUs (AMD EPYC).", "DD-RSH-CAM relaxation of the host's own cell in our DFT code (8 atoms): 11 s on 8 vCPUs (AMD EPYC).", "DD-RSH-CAM band edges of the host in our DFT code (8 atoms): 12 s on 8 vCPUs (AMD EPYC).", "HSE06 single point of a reference in our DFT code, 2 runs (1 to 2 atoms): 15 s each on 8 vCPUs (AMD EPYC).", "r²SCAN single point, with a search for lower states, in our DFT code, 4 runs (48 atoms): 29 to 331 s each on 8 vCPUs (AMD EPYC).", "r²SCAN single point of a reference in our DFT code, 2 runs (1 to 2 atoms): 4 to 6 s each on 8 vCPUs (AMD EPYC).", "G₀W₀ of the host in our DFT code (8 atoms): 8 s on 16 vCPUs (AMD EPYC).", "G₀W₀ of a doped supercell in our DFT code (48 atoms): 48 s on 16 vCPUs (AMD EPYC)."]}